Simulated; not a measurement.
{"formula": "TiCoIrAl", "space_group": "F-43m", "property": "Mössbauer parameters", "of": {"nucleus": "193Ir"}, "method": {"name": "r²SCAN", "program": "dft", "known_error": "These runs use the DFT code's usual PAW data, as the ground state did."}, "notes": ["The hyperfine field rests on the calculated magnetic order, leaves out its orbital and dipolar parts, which can be as large, and isn't given as a value. It has hardly been tested at this nucleus, and may be several times off.", "Spin–orbit coupling is left out, which can move the gradients at and beside Ir. In our tests it moved some heavy elements' by next to nothing, and Bi's in Bi₂Se₃ by over half.", "The gradients are those of the magnetic state, whose order, uneven filling of the orbitals or slight distortion can give a site a gradient or an asymmetry that the structure's symmetry forbids.", "The remaining notes are on the crystal's structure and ground state.", "r²SCAN can give a metal moments that are too large, or that the real one lacks, and can choose the wrong order."], "structure": {"cell": {"a": 5.992}, "sites": [["Ti", "4a", 0, 0, 0], ["Co", "4c", 0.25, 0.25, 0.25], ["Ir", "4d", 0.75, 0.75, 0.75], ["Al", "4b", 0.5, 0.5, 0.5]], "relaxed_in": "r²SCAN", "starting_structure": "a calculated one from the Open Quantum Materials Database"}, "values": {"sites": {"Ir": {"isomer_shift_mm_per_s": 1.3, "quadrupole_splitting_mm_per_s": -0.13, "Vzz_1e21_V_per_m2": -0.87, "asymmetry": 0, "Vzz_axis": "along ⟨100⟩", "contact_hyperfine_field_T": null}}}, "ground_state": {"method": "r²SCAN", "program": "dft", "energy_above_hull_meV_per_atom": 0, "magnetic_order": "antiferromagnetic"}, "notes_on_the_results": {"notes": ["The parameters are for atoms at rest. Velocities are for the γ ray of 73 keV. The splitting has the sign of eQVzz, for the ground level's tabulated quadrupole moment Q of +751 mb (Stone, IAEA, INDC(NDS)-0833, 2021).", "At Ir, a coarser mesh of k-points changes the quadrupole splitting by 0.02 mm/s.", "At Ir the calculation gives a contact hyperfine field of size 25.2 T.", "By Löwdin's projections in the DFT code, Ir's d orbitals hold 8.09 electrons, and dxy + dx²−y² − (dxz + dyz)/2 − dz² is −0.01, with z along the axis of Vzz. These counts move charge from anions to cations, so they compare only between sites with like neighbours, and to about 0.03 electron. A positive imbalance makes Vzz more positive, but uneven p orbitals, which aren't counted, often outweigh it.", "The isomer shift is against Ir metal, from the density at the nucleus by a straight line that is fitted to the measured shifts of 7 sites. So few sites make the known error itself unsure, and five of them are complex ions, which we calculated in salts of our own choice.", "The structure's symmetry would allow no gradient at Ir, but the magnetic order, or a distortion too slight to be shown, breaks that symmetry."]}, "run_times": {"this_property": ["r²SCAN single point with electric field gradients (8 atoms, 3,528 k-points, spin-polarised): 5.9 min on 4 vCPUs (Intel Xeon).", "r²SCAN single point with electric field gradients on a coarser k-mesh as a check (8 atoms, 1,694 k-points, spin-polarised): 2.8 min on 4 vCPUs (Intel Xeon).", "r²SCAN single point (8 atoms, 2,048 k-points, spin-polarised): 72 s on 16 vCPUs (AMD EPYC).", "Together these used 54 vCPU-minutes."]}}